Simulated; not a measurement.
{"formula": "Pd7SnTe2", "space_group": "I4/mmm", "property": "electric field gradients and quadrupole couplings", "method": {"name": "r²SCAN", "program": "our DFT code", "known_error": "In our tests on 74 crystals, 83 quadrupole couplings of various elements lay typically 10% from the measured ones, and within 25% four times in five, though small ones can be far off."}, "notes": ["The gradients are for atoms at rest. Vzz is the tensor's principal value of largest size. A coupling is the size of eQVzz/h, for the isotope's tabulated quadrupole moment Q (Stone, IAEA, INDC(NDS)-0833, 2021). A site's number counts its element's sites in the structure's order.", "Spin–orbit coupling is left out, which can move the gradients at and beside Sn and Te. In our tests it moved some heavy elements' by next to nothing, and Bi's in Bi₂Se₃ by over half."], "caution": "Some of these results are doubtful; see the notes after them.", "structure": {"cell": {"a": 4.204, "c": 20.814}, "sites": [["Pd", "2a", 0, 0, 0], ["Pd", "4d", 0, 0.5, 0.25], ["Pd", "8g", 0, 0.5, 0.0883], ["Sn", "2b", 0, 0, 0.5], ["Te", "4e", 0, 0, 0.1684]], "relaxed_in": "r²SCAN", "starting_structure": "a calculated one from the Alexandria database"}, "values": {"sites": {"Pd1": {"Vzz_1e21_V_per_m2": -2.16, "asymmetry": 0.0, "Vzz_axis": "along c", "isotope": "105Pd", "quadrupole_coupling_size_MHz": 34.5, "highest_NQR_line_MHz": 10.3}, "Pd2": {"Vzz_1e21_V_per_m2": 2.53, "asymmetry": 0.0, "Vzz_axis": "along c", "isotope": "105Pd", "quadrupole_coupling_size_MHz": 40.4, "highest_NQR_line_MHz": 12.1}, "Pd3": {"Vzz_1e21_V_per_m2": 3.15, "asymmetry": 0.61, "Vzz_axis": "along c", "isotope": "105Pd", "quadrupole_coupling_size_MHz": 50.3, "highest_NQR_line_MHz": 14.2}, "Sn": {"Vzz_1e21_V_per_m2": -3.2, "asymmetry": 0.0}, "Te": {"Vzz_1e21_V_per_m2": 4.49, "asymmetry": 0.0}}}, "ground_state": {"method": "r²SCAN", "program": "our DFT code", "energy_above_hull_meV_per_atom": 57, "magnetic_order": "none"}, "notes_on_the_results": {"notes": ["At Pd1, a coarser mesh of k-points changes the gradient by 7%.", "At Pd2, a coarser mesh of k-points changes the gradient by 7%.", "By Löwdin's projections, Pd1's d orbitals hold 9.39 electrons, and dxy + dx²−y² − (dxz + dyz)/2 − dz² is −0.04, with z along the axis of Vzz; Pd2's d orbitals hold 9.44 electrons, and dxy + dx²−y² − (dxz + dyz)/2 − dz² is +0.02, with z along the axis of Vzz; Pd3's d orbitals hold 9.39 electrons, and dxy + dx²−y² − (dxz + dyz)/2 − dz² is +0.03, with z along the axis of Vzz. These counts move charge from anions to cations, so they compare only between sites with like neighbours, and to about 0.03 electron. A positive imbalance makes Vzz more positive, but uneven p orbitals, which aren't counted, often outweigh it.", "The gradient at Pd1, Pd2 and Pd3 is what is left of large parts that cancel. In our repeats of gradients over 0.3 × 10²¹ V/m² that passed our other checks, our DFT code's and VASP's sizes differed by over a quarter at 3 of 36 sites of Pd and 12 of 55 of Pt.", "At Sn and Te, a coarser mesh of k-points may change the gradient by up to a quarter, or by 0.04 × 10²¹ V/m² where it is small."]}, "run_times": {"this_property": ["Our DFT code, r²SCAN single point with electric field gradients, 2 runs (10 atoms): 11 s (1,125 k-points) and 19 s (2,304 k-points) on 16 vCPUs (AMD EPYC).", "Our DFT code, r²SCAN single point (10 atoms, 576 k-points): 27 s on 4 vCPUs (AMD EPYC).", "Together these used 9.8 vCPU-minutes."]}}